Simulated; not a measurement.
{"formula": "Ba2SnBi4", "space_group": "I4/mmm", "property": "electric field gradients and quadrupole couplings", "method": {"name": "r²SCAN+rVV10", "program": "dft", "known_error": "In our tests on 74 crystals, 83 quadrupole couplings of various elements lay typically 10% from the measured ones, and within 25% four times in five, though small ones can be far off."}, "notes": ["The gradients are for atoms at rest. Vzz is the tensor's principal value of largest size. A coupling is the size of eQVzz/h, for the isotope's tabulated quadrupole moment Q (Stone, IAEA, INDC(NDS)-0833, 2021, and for Bi arXiv:2503.19488). The gradients are calculated with harder PAW data than usual, which can change the gradients at elements other than Bi by about a tenth.", "Spin–orbit coupling is left out, which can move the gradients at and beside Sn and Bi. In our tests it moved some heavy elements' by next to nothing, and Bi's in Bi₂Se₃ by over half."], "caution": "Some of these results are doubtful; see the notes after them.", "values": {"sites": {"Ba": {"Vzz_1e21_V_per_m2": 5.12, "asymmetry": 0.05, "isotope": "137Ba", "quadrupole_coupling_size_MHz": 29.2, "highest_NQR_line_MHz": 14.6}, "Sn": {"Vzz_1e21_V_per_m2": 20.3, "asymmetry": 0.0}, "Bi": {"Vzz_1e21_V_per_m2": -72.5, "asymmetry": 0.71, "Vzz_axis": "at 83° to its shortest bond (to Bi)", "isotope": "209Bi", "quadrupole_coupling_size_MHz": 740, "highest_NQR_line_MHz": 118}}}, "structure": {"cell": {"a": 6.895, "c": 10.693}, "sites": [["Ba", "4c", 0, 0.5, 0], ["Sn", "2a", 0, 0, 0], ["Bi", "8f", 0.25, 0.25, 0.25]], "relaxed_in": "r²SCAN+rVV10", "starting_structure": "a calculated one from the Alexandria database"}, "ground_state": {"method": "r²SCAN+rVV10", "program": "dft", "energy_above_hull_meV_per_atom": 131, "magnetic_order": "none"}, "notes_on_the_results": {"notes": ["By Löwdin's projections, Bi's p orbital along the axis of Vzz holds 1.29 electrons, and the two across it 0.99 each on average. These counts move charge from anions to cations, so they compare only between sites with like neighbours, and to about 0.03 electron. In our tests such counts followed large changes of a gradient, but not always those of about 10%.", "At Ba and Sn, a coarser mesh of k-points may change the gradient by up to a quarter, or by 0.04 × 10²¹ V/m² where it is small."]}, "run_times": {"this_property": ["r²SCAN+rVV10 single point with electric field gradients, 2 runs (7 atoms, 800 eV cutoff): 16 s (9×9×9 k-mesh) and 55 s (1,600 k-points) on 16 vCPUs.", "r²SCAN+rVV10 single point (7 atoms, 7×7×7 k-mesh): 26 s on 4 vCPUs (Intel Xeon).", "Together these used 21 vCPU-minutes."]}}